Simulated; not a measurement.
{"formula": "OsO2", "space_group": "P4_2/mnm", "property": "optical response and colour of a metal", "method": {"name": "r²SCAN", "program": "dft", "known_error": "In our tests on 21 metals, its reflectance near 633 nm missed the measured one by 4 percentage points in the median, but by 19 to 28 in copper, TiN and AuAl₂, and in an earlier test by 38 in VN."}, "notes": ["The spectrum is that of independent particles, without local fields or spin–orbit coupling. The free electrons' damping isn't calculated, but taken as 0.1 eV. The transitions between bands are smeared by 0.1 eV, and their lifetimes, which would smooth peaks and dips, are left out.", "A reflectance is a flat surface's at normal incidence, and the colour is that of its mirror reflection in daylight. They and ε are means over polarisations. The film is free-standing and has that mean ε, and the sunlight is AM1.5G. The sphere is far smaller than the wavelength, and a value for a range is a mean over photon energy. The dip is the lowest clear local minimum from 390 to 750 nm, and its place is only rough.", "The lowest plasmon is taken as the first energy at which ε₁ rises through zero with an ε₂ under 2, or under 5 if that zero is sharp. The strongest peak of energy loss can lie far higher."], "structure": {"cell": {"a": 4.466, "c": 3.193}, "sites": [["Os", "2a", 0, 0, 0], ["O", "4f", 0.3081, 0.3081, 0]], "relaxed_in": "r²SCAN", "starting_structure": "a measured one from the Crystallography Open Database"}, "values": {"unscreened_plasma_energy_of_free_electrons_eV": 3.44, "least_unscreened_plasma_energy_over_polarisations_eV": 3.2, "polarisation_of_plasmon_and_onset": "none, as they are those of the mean ε", "lowest_plasmon_eV": 2.63, "interband_onset_eV": null, "width_of_clear_window_above_plasmon_eV": 0.77, "reflectance_percent": {"450 nm": 10, "550 nm": 72, "633 nm": 77, "650 nm": 77}, "permittivity_at_633_nm": {"ε1": -8.3, "ε2": 4.0}, "dip_in_reflectance": {"wavelength_nm": 430, "reflectance_percent": 3}, "interband_ε2": {"0.5 eV": 52, "0.75 eV": 32, "1 eV": 24, "1.25 eV": 24, "1.5 eV": 18, "2 eV": 3.4, "3 eV": 0.21, "5 eV": 6.1}, "plasmonic_quality_−ε1/ε2_at_633_nm": 2.1, "colour_CIELAB": {"L*": 86, "a*": -12, "b*": 72, "C*": 73}, "sunlight_absorbed_by_an_opaque_piece_percent": 39, "daylight_through_a_10_nm_film_percent": 76, "width_of_hyperbolic_range_eV": 0.0, "absorption_of_a_small_sphere_in_water_um2_per_um3": {"400 to 700 nm": 39, "700 to 1350 nm": 6.0}, "mean_interband_ε2_from_800_to_2500_nm": 28}, "ground_state": {"method": "r²SCAN", "program": "dft", "energy_above_hull_meV_per_atom": 0, "magnetic_order": "none"}, "notes_on_the_results": {"notes": ["The free electrons' plasma energy is 3.44 eV (3.6 across c and 3.2 along c). With the transitions between bands, the lowest plasmon lies at 2.63 eV, where the mean ε₁ rises through zero and ε₂, with the free electrons' part, is 0.80. By axis, the lowest plasmons are: 2.56 eV across c and 2.80 eV (a zero at 0.81 eV is too damped) along c.", "Up to 8 eV, the mean ε₂ of the transitions between bands has a local peak of 7.1 at 4.7 eV. It is already over 1 at 0.3 eV, the lowest energy that is looked at, so no onset is given. But it falls under 1 higher up. Counting only energies below 5 eV, it stays there longest from 2.44 eV, and that stretch ends at 3.40 eV. It stays under 1 from the plasmon up to 3.40 eV, which is a clear window of 0.77 eV.", "Between 0.5 and 5 eV, a small sphere of it in water absorbs with its most prominent peak at 2.24 eV, where its cross-section for each volume is 141 μm² per μm³ and ε is −3.2 + 1.2i for the polarisation that absorbs most. The sphere's plasmon needs ε₁ near −3.5 and a small ε₂.", "From 0.82 eV to 1.33 eV, ε₁ is negative for one polarisation and positive for another, and that is the widest of several such stretches. But to count as hyperbolic it has to be larger in size than ε₂ in both, and no such range is 0.05 eV wide. Within that stretch it comes nearest at 1.20 eV, where ε is −11 + 23i across c and 5.3 + 28i along c."]}, "run_times": {"this_property": ["r²SCAN single point with independent-particle optics (6 atoms, 882 k-points, 32 empty bands): 8.6 min on 4 vCPUs (Intel Xeon)."]}}